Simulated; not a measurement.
{"material": "amorphous SiO₂/largely crystalline HfO₂ with an oxide layer of 75% Yb and 25% Be", "family": "dipole layers between amorphous silica and largely crystalline hafnia", "design": {"dopant": "Be", "codopant": "Yb", "share": 75}, "added_cations_1e14_per_cm2": {"Be": 1.81, "Yb": 5.44}, "method": "Learned potentials made this structure. NEP89 quenched the two films, and PET-MAD relaxed them, and then, with every mass set to 25 u, melted the middle of the stack at 5000 K, held it at 3200 K for 4.5 ps, cooled it to 1400 K in 9 ps and then to 100 K, and relaxed it. r²SCAN in VASP at 420 eV (PAW, Γ point, dipole correction) then relaxed it for up to 12 steps, towards 0.12 eV/Å. Atoms tagged 0 stayed where the potentials put them, and those tagged 2 moved as one body. A threshold shift is the vacuum step of a blank, which is the same stack with a layer of HfO₂, less this stack's. The learned potential is poor for open 4f shells, so it melted Lu in place of Yb, and only the DFT relaxation tells the two apart. There Yb is trivalent, with its 4f electrons held in the core, so their levels are left out of the gap. Our DFT code has no PAW file of Eu, Gd or Yb with 4f in the core, so VASP calculated these cells. The undoped ones are our DFT code's.", "check_against_measurements": "This method missed its check: for six elements, differences between mean shifts were 0.32 V off, where 0.25 was allowed and predicting no change gives 0.44. That supports a large change's direction, and not its size. The other quantities are unchecked. No measured shift was compared for Be. No measured shift was compared for Yb.", "limits": "There is no silicon channel, gate metal or fixed charge, and the layer was put at the interface by hand. The potentials have no explicit long-range electrostatics. PET-MAD's energies favour large dipoles more than r²SCAN's do, so it probably exaggerates differences between layers. The slab's free faces can set its gap. The melt's height is fixed by an assumed volume for each oxide, which the added thickness mostly repeats.", "note": "This is one small glass. Its step scatters from glass to glass by 0.6 to 1.2 V, depending on the layer, so only the mean of many is a prediction. A state's shares are of its weight inside VASP's PAW spheres, and another division would give other shares.", "zero_of_the_shifts": "The blank only adds HfO₂ to HfO₂, which should shift nothing, yet its vacuum step lies 0.26 ± 0.05 V from that of the stack with no layer, for an unknown cause. So the zero of these shifts is unsure by about that much, and those from the blank were mostly more negative than the measured ones.", "threshold_shift_of_all_cells_V": {"mean": -0.31, "standard_error": 0.082, "cells": 125, "mean_from_the_stack_with_no_layer": -0.051}, "r2SCAN": {"vacuum_step_hafnia_less_silica_eV": -1.813, "slab_gap_eV": 3.996, "highest_filled_state_shares": {"O": 0.95, "Si": 0.01, "Hf": 0.0, "Yb": 0.05, "Be": 0.0}, "lowest_empty_state_shares": {"O": 0.13, "Si": 0.0, "Hf": 0.87, "Yb": 0.0, "Be": 0.0}, "threshold_shift_V": 0.523, "largest_force_left_eV_per_angstrom": 0.564, "dopants": {"Be": {"effective_coordination_number": 2.7, "oxygen_bond_angstrom": 1.536, "share_of_its_oxygens_on_Si": 0.33, "share_of_its_oxygens_on_Hf": 0.5}, "Yb": {"effective_coordination_number": 5.07, "oxygen_bond_angstrom": 2.194, "share_of_its_oxygens_on_Si": 0.48, "share_of_its_oxygens_on_Hf": 0.52}}, "Si_O_Si_bridges": 41, "oxygens_on_one_Si": 14, "O_O_bonds": 0}, "structure_from_the_learned_potentials": {"cell_angstrom": [10.5, 10.5, 29.0], "elements": "O O O Si O Si Si Si Si O O O Si O O Si O O Si O Si O O Si O Si O Si O Si O O O O O Si O O Si O Si O O O O O O Si O O O O O O O Si O Si Si Si Si O Si O O O O O Si O O O O Hf O Hf Hf O O O O O O O O O Hf Hf O O O Hf O Hf O O O O Hf O Hf O O O Hf O Hf Hf O O O O Hf Hf Hf O Hf Hf O Hf O O O Hf Hf Hf O O O Hf O Hf O O O O O O O O Hf O O O O O O Yb O O Yb O Yb Be Be O Yb O O Yb O O Yb", "tags": "1010011110010111110000110000100011111101010100100001000111101011010101002212212212222111212111222221221121112122122111121111221212211121211112221111111111111111111", "positions_angstrom": [[2.509, 5.106, 10.594], [8.64, 5.703, 7.701], [2.367, 9.838, 9.272], [5.654, 4.928, 6.892], [6.681, 10.021, 9.001], [6.011, 0.975, 9.273], [6.84, 6.866, 13.357], [2.882, 4.491, 12.086], [1.474, 4.722, 9.401], [6.353, 4.644, 8.338], [8.553, 8.902, 7.583], [9.752, 5.483, 12.037], [1.719, 0.686, 8.682], [8.119, 0.743, 12.224], [7.268, 5.985, 12.066], [9.402, 0.13, 11.427], [4.664, 0.883, 10.191], [10.499, 1.394, 11.828], [2.967, 1.622, 6.113], [2.766, 3.223, 5.802], [8.082, 9.222, 9.08], [2.188, 3.916, 8.171], [8.209, 7.921, 9.974], [0.935, 2.532, 11.024], [8.873, 7.211, 5.554], [7.969, 4.474, 8.548], [9.904, 9.843, 5.542], [2.728, 4.519, 6.756], [5.278, 7.194, 12.951], [0.227, 0.651, 6.083], [0.451, 7.987, 6.924], [4.494, 1.259, 5.62], [7.824, 3.391, 12.313], [9.127, 10.355, 9.863], [8.277, 4.573, 10.084], [2.523, 8.271, 9.63], [1.641, 1.609, 9.957], [5.182, 9.573, 12.006], [8.563, 2.838, 6.16], [1.869, 3.168, 12.153], [8.208, 5.837, 6.13], [6.992, 1.935, 10.181], [2.876, 1.287, 7.707], [5.743, 1.604, 12.478], [8.455, 3.114, 7.774], [5.592, 3.574, 6.026], [6.707, 5.897, 14.672], [9.53, 8.482, 6.37], [0.432, 0.506, 7.699], [6.58, 5.996, 6.083], [1.726, 0.815, 5.421], [1.188, 7.878, 10.397], [4.114, 5.325, 7.017], [0.811, 6.047, 8.71], [7.326, 1.817, 5.745], [4.256, 8.239, 12.196], [3.288, 0.749, 12.683], [9.878, 9.241, 17.802], [4.577, 0.552, 11.775], [1.43, 6.865, 7.458], [7.201, 2.007, 11.783], [1.761, 5.754, 6.307], [8.344, 4.831, 11.679], [0.354, 3.734, 10.087], [8.563, 4.352, 5.475], [4.405, 4.074, 12.3], [5.712, 1.647, 7.859], [3.76, 7.924, 10.669], [5.797, 2.002, 6.288], [4.883, 0.319, 14.749], [2.737, 7.598, 8.088], [9.898, 2.016, 5.779], [8.141, 3.082, 21.766], [9.615, 10.081, 23.15], [9.688, 5.057, 19.166], [9.616, 3.081, 23.15], [1.777, 8.331, 22.047], [2.724, 8.543, 15.975], [0.411, 4.829, 23.518], [2.89, 6.581, 21.762], [6.221, 0.122, 17.613], [5.612, 6.583, 21.568], [8.47, 1.332, 23.579], [3.218, 4.831, 23.576], [8.139, 6.584, 21.766], [0.949, 0.07, 14.16], [2.753, 4.617, 17.567], [2.719, 8.458, 18.01], [0.41, 8.332, 23.521], [0.076, 2.628, 14.227], [5.61, 10.081, 21.569], [2.95, 10.136, 14.514], [2.831, 0.967, 16.201], [0.605, 6.569, 19.442], [0.364, 3.08, 21.562], [5.659, 1.331, 23.525], [2.893, 3.081, 21.762], [8.47, 8.333, 23.579], [4.364, 3.08, 23.152], [3.591, 10.334, 18.733], [7.028, 1.332, 22.054], [3.217, 1.332, 23.576], [1.006, 2.811, 17.677], [0.961, 9.838, 17.745], [7.029, 4.832, 22.052], [6.726, 8.37, 19.93], [5.833, 6.602, 19.308], [8.027, 4.491, 18.169], [0.361, 10.08, 21.563], [6.796, 4.737, 19.911], [0.362, 6.582, 21.564], [8.471, 4.834, 23.578], [5.31, 3.26, 19.448], [7.026, 8.332, 22.056], [1.78, 4.829, 22.047], [1.468, 1.578, 19.918], [10.299, 3.306, 15.957], [2.102, 1.069, 18.076], [4.42, 5.067, 18.969], [4.361, 10.081, 23.153], [1.779, 8.172, 19.877], [3.784, 5.301, 16.076], [1.639, 4.724, 19.808], [7.926, 1.226, 18.067], [1.778, 1.332, 22.046], [9.615, 6.582, 23.15], [7.151, 6.302, 17.801], [5.659, 4.83, 23.523], [5.272, 2.834, 14.904], [4.362, 6.58, 23.153], [5.614, 3.08, 21.568], [5.522, 9.92, 19.378], [1.27, 4.739, 16.119], [3.728, 2.656, 18.193], [3.217, 8.331, 23.575], [4.6, 8.015, 18.572], [0.41, 1.332, 23.518], [8.927, 1.896, 16.54], [8.837, 2.708, 19.116], [6.402, 1.313, 19.867], [0.216, 3.202, 19.558], [2.889, 10.081, 21.763], [8.139, 10.082, 21.766], [5.658, 8.331, 23.528], [2.018, 6.536, 17.887], [8.914, 4.76, 16.367], [7.914, 7.952, 13.906], [4.905, 1.532, 16.525], [10.454, 7.225, 14.898], [3.076, 8.468, 13.293], [1.97, 6.544, 15.063], [9.83, 9.283, 12.185], [4.841, 4.796, 14.254], [0.517, 1.408, 13.522], [5.215, 1.626, 13.987], [2.646, 5.476, 13.374], [8.441, 6.828, 15.874], [9.103, 9.091, 16.37], [9.905, 7.707, 18.333], [9.831, 9.12, 14.356], [9.063, 10.272, 18.724], [6.494, 3.038, 17.824], [9.878, 7.382, 11.095]]}, "structure_after_r2SCAN": {"cell_angstrom": [10.5, 10.5, 29.0], "elements": "O O O Si O Si Si Si Si O O O Si O O Si O O Si O Si O O Si O Si O Si O Si O O O O O Si O O Si O Si O O O O O O Si O O O O O O O Si O Si Si Si Si O Si O O O O O Si O O O O Hf O Hf Hf O O O O O O O O O Hf Hf O O O Hf O Hf O O O O Hf O Hf O O O Hf O Hf Hf O O O O Hf Hf Hf O Hf Hf O Hf O O O Hf Hf Hf O O O Hf O Hf O O O O O O O O Hf O O O O O O Yb O O Yb O Yb Be Be O Yb O O Yb O O Yb", "tags": "1010011110010111110000110000100011111101010100100001000111101011010101002212212212222111212111222221221121112122122111121111221212211121211112221111111111111111111", "positions_angstrom": [[2.412, 5.095, 10.599], [8.64, 5.703, 7.701], [2.336, 9.839, 9.276], [5.654, 4.928, 6.892], [6.681, 10.021, 9.001], [5.97, 0.95, 9.262], [6.636, 6.924, 13.29], [2.682, 4.518, 12.111], [1.434, 4.711, 9.369], [6.353, 4.644, 8.338], [8.553, 8.902, 7.583], [9.591, 5.458, 12.135], [1.719, 0.686, 8.682], [7.988, 0.72, 12.211], [7.093, 5.987, 12.052], [9.284, 0.182, 11.348], [4.62, 0.808, 10.166], [10.296, 1.494, 11.721], [2.967, 1.622, 6.113], [2.766, 3.223, 5.802], [8.082, 9.222, 9.08], [2.188, 3.916, 8.171], [8.207, 7.942, 10.002], [0.819, 2.556, 10.954], [8.873, 7.211, 5.554], [7.969, 4.474, 8.548], [9.904, 9.843, 5.542], [2.728, 4.519, 6.756], [5.041, 7.17, 12.935], [0.227, 0.651, 6.083], [0.451, 7.987, 6.924], [4.494, 1.259, 5.62], [7.645, 3.399, 12.322], [9.073, 10.421, 9.785], [8.235, 4.581, 10.1], [2.454, 8.272, 9.611], [1.604, 1.622, 9.954], [5.017, 9.58, 12.105], [8.563, 2.838, 6.16], [1.647, 3.204, 12.168], [8.208, 5.837, 6.13], [6.897, 1.943, 10.192], [2.876, 1.287, 7.707], [5.58, 1.623, 12.477], [8.455, 3.114, 7.774], [5.592, 3.574, 6.026], [6.5, 6.035, 14.653], [9.53, 8.482, 6.37], [0.432, 0.506, 7.699], [6.58, 5.996, 6.083], [1.726, 0.815, 5.421], [1.1, 7.898, 10.361], [4.114, 5.325, 7.017], [0.811, 6.047, 8.71], [7.326, 1.817, 5.745], [4.047, 8.269, 12.225], [3.052, 0.748, 12.509], [9.416, 9.522, 17.614], [4.435, 0.546, 11.752], [1.43, 6.865, 7.458], [7.054, 2.003, 11.794], [1.761, 5.754, 6.307], [8.191, 4.833, 11.698], [0.267, 3.745, 9.995], [8.563, 4.352, 5.475], [4.184, 4.071, 12.383], [5.712, 1.647, 7.859], [3.649, 7.937, 10.686], [5.797, 2.002, 6.288], [4.5, 0.562, 14.682], [2.737, 7.598, 8.088], [9.898, 2.016, 5.779], [7.571, 3.34, 21.556], [9.045, 10.34, 22.941], [9.178, 5.306, 18.997], [9.047, 3.34, 22.941], [1.208, 8.589, 21.838], [2.346, 8.795, 15.867], [-0.159, 5.088, 23.308], [2.321, 6.839, 21.553], [5.78, 0.36, 17.474], [5.042, 6.841, 21.359], [7.9, 1.591, 23.369], [2.648, 5.09, 23.367], [7.569, 6.843, 21.557], [0.662, 0.262, 14.014], [2.306, 4.884, 17.406], [2.226, 8.706, 17.865], [-0.16, 8.59, 23.311], [-0.31, 2.772, 14.129], [5.041, 10.34, 21.36], [2.622, 10.315, 14.395], [2.373, 1.224, 16.026], [0.083, 6.808, 19.228], [-0.206, 3.339, 21.353], [5.089, 1.589, 23.316], [2.323, 3.34, 21.552], [7.9, 8.592, 23.37], [3.795, 3.338, 22.943], [3.108, 10.599, 18.537], [6.458, 1.591, 21.845], [2.647, 1.59, 23.366], [0.497, 3.047, 17.5], [0.495, 10.098, 17.553], [6.46, 5.091, 21.843], [6.215, 8.616, 19.739], [5.35, 6.85, 19.111], [7.546, 4.707, 17.983], [-0.208, 10.338, 21.354], [6.289, 4.988, 19.718], [-0.208, 6.84, 21.354], [7.901, 5.092, 23.368], [4.813, 3.524, 19.271], [6.456, 8.591, 21.846], [1.21, 5.088, 21.838], [0.956, 1.828, 19.716], [9.904, 3.607, 15.783], [1.62, 1.328, 17.875], [3.932, 5.326, 18.816], [3.792, 10.339, 22.944], [1.205, 8.429, 19.683], [3.43, 5.558, 15.991], [1.113, 4.985, 19.627], [7.458, 1.491, 17.939], [1.209, 1.59, 21.837], [9.045, 6.84, 22.94], [6.683, 6.523, 17.638], [5.089, 5.089, 23.313], [5.044, 3.038, 14.862], [3.792, 6.838, 22.943], [5.044, 3.339, 21.359], [5.011, 10.162, 19.19], [0.913, 4.957, 15.92], [3.226, 2.923, 18.043], [2.647, 8.59, 23.365], [4.089, 8.269, 18.441], [-0.16, 1.591, 23.308], [8.442, 2.286, 16.462], [8.328, 2.964, 19.007], [5.9, 1.57, 19.694], [-0.286, 3.45, 19.367], [2.32, 10.34, 21.553], [7.569, 10.341, 21.556], [5.088, 8.59, 23.318], [1.538, 6.783, 17.72], [8.577, 5.074, 16.282], [7.642, 8.092, 13.78], [4.44, 1.775, 16.43], [10.164, 7.526, 14.838], [2.839, 8.522, 13.298], [1.673, 6.789, 14.909], [9.753, 9.335, 12.078], [4.595, 4.991, 14.242], [0.21, 1.606, 13.419], [4.986, 1.839, 13.941], [2.405, 5.586, 13.312], [8.121, 7.129, 15.843], [8.631, 9.432, 16.185], [9.419, 7.939, 18.038], [9.461, 9.388, 14.215], [8.61, 10.54, 18.562], [6.002, 3.27, 17.666], [9.833, 7.362, 11.151]]}, "run_times": ["melt and quench of 2 cells with the learned potential PET-MAD, 64 runs (163 atoms): 3,358 to 9,322 s each on 4 vCPUs (AMD EPYC).", "r²SCAN relaxation in VASP, 128 runs (163 atoms): 1,114 to 22,033 s each on 16 vCPUs (AMD EPYC, Intel Xeon).", "HSE06 single point in VASP, 4 runs (163 atoms): 1,211 to 2,397 s each on 16 vCPUs (AMD EPYC, Intel Xeon)."]}